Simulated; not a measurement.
{"formula": "Ba4Sn3O10", "space_group": "I4/mmm", "property": "point defect", "of": {"defect": "Sn on Ba's site", "site": ["Ba", "4e", 0, 0, 0.2969]}, "method": {"name": "DD-RSH-CAM supercell at one k-point, with the atoms held where r²SCAN left them after a search in PBEsol, and corrected for its size", "program": "VASP 6.6.1, with our DFT code for the band gap and the permittivities, and pydefect 0.10.1 for the correction", "known_error": "This sort of defect wasn't checked systematically, but donors' levels deeper than 0.1 eV were 0.4 eV from measured ones on average, and anion vacancies' 0.2 eV."}, "notes": ["VASP then ran DD-RSH-CAM on four of the defect's structures and on the perfect cell, with the atoms held. Those are the states that were stable in r²SCAN or might become so, and the hybrid hasn't tested any other charge. The valence-band top is the perfect cell's highest level, moved by r²SCAN's step from its k-point to the true top, and the gap of 4.4 eV is DD-RSH-CAM's by our DFT code. These values leave out spin–orbit coupling, which hardly changes the ground state's gap. DD-RSH-CAM's share of exact exchange falls from 100% at short range to 24% at long range, which is the inverse of the crystal's electronic permittivity, and is half way between at 0.3 Å.", "Only the nearest neighbours are listed, so longer bonds may be left out.", "In our tests on nine oxides of Zn, Cd or main-group metals, DD-RSH-CAM's gap was always wider than the measured one, by 0.7 eV on average. So this gap may be too wide, and levels may lie nearer one edge or both than is given.", "The remaining notes are on the crystal's structure and ground state.", "The gap of an oxide of Zn, Cd, In or tetravalent Sn in r²SCAN is often half the real one."], "caution": "Some of these results are doubtful; see the notes after them.", "values": {"host_band_gap_eV": 4.41, "stable_charges": [2, 0], "further_charges_may_be_stable": true, "transition_levels": [{"charges": "+2/0", "above_valence_band_eV": 2.93, "below_conduction_band_eV": 1.48}]}, "structure": {"cell": {"a": 4.143, "c": 29.83}, "sites": [["Ba", "4e", 0, 0, 0.2969], ["Ba", "4e", 0, 0, 0.4313], ["Sn", "2a", 0, 0, 0], ["Sn", "4e", 0, 0, 0.1387], ["O", "4c", 0, 0.5, 0], ["O", "4e", 0, 0, 0.0692], ["O", "4e", 0, 0, 0.2078], ["O", "8g", 0, 0.5, 0.1379]], "relaxed_in": "r²SCAN", "starting_structure": "a calculated one from the Alexandria database"}, "ground_state": {"method": "r²SCAN", "program": "our DFT code", "energy_above_hull_meV_per_atom": 0, "magnetic_order": "none"}, "notes_on_the_results": {"notes": ["Charges from +2 to 0 were calculated, in a supercell of 85 atoms whose images lie 9.3 Å apart. There, at one mean-value k-point, away from Γ, VASP relaxed 13 defect structures with PBEsol, and then, with r²SCAN, the best at each charge that the defect held. A relaxation stops, often at its first step in the second functional, once it is predicted to gain under 4 meV more in the first or 8 meV in the second, and that gain is counted. One that runs out of steps may have up to 50 meV left. The size correction (after Kumagai and Oba) uses a static permittivity of 14.9 to 18.6 by axis. Of two sites it is on the one that is lowest at a charge of +2, by 1.35 eV in PBEsol. Its other charges were started only there, and on another site its levels may differ.", "As the Fermi level rises through the gap, the defect's charge goes from +2 to 0. (+2/0) lies 2.93 eV above the valence-band top and 1.48 eV below the conduction-band bottom. It takes more than one electron at once (negative U), and there the charge +1 lies 0.50 eV higher. No negative state was found to be stable in the gap.", "Counting from the valence-band top, the study from r²SCAN's energies, in HSE06's gap of 3.1 eV, has (+2/0) at 2.05 eV. That puts (+2/0) 1.08 eV below HSE06's conduction-band bottom.", "At a charge of +2, it has 6 O at 1.97 to 2.27 Å, where Ba had 9 O at 2.66 to 2.93 Å (of which 3 O are now 3.40 to 3.70 Å away), and lies 0.7 Å off the site, and one O atom has moved 1.0 Å towards the defect's site. At a charge of 0, it has 4 O at 2.34 Å, where Ba had 9 O at 2.66 to 2.93 Å (of which 5 O are now 3.18 to 3.23 Å away), and lies 0.5 Å off the site.", "At a charge of +2, DD-RSH-CAM leaves a force of 0.8 eV/Å, net of any in the perfect cell, on an atom, so that state might gain up to some tenths of an eV by relaxing.", "No run was made at a negative charge, since the search stops where PBEsol shows no level of the defect's own for more electrons, so such a state isn't ruled out."]}, "run_times": {"this_property": ["Our DFT code, r²SCAN DFPT permittivity and Born charges with their ground state (17 atoms, 81 k-points, further k-points of its own for the field's response): 18 s on 16 vCPUs (AMD EPYC).", "Our DFT code, RPA@r²SCAN dielectric matrix at one q-point with its ground state (17 atoms, 9 k-points, 1,068 empty bands, 150 eV screening cutoff): 47 s on 16 vCPUs (AMD EPYC).", "Our DFT code, DD-RSH-CAM single point (17 atoms, 49 k-points): 71 s on 16 vCPUs (AMD EPYC).", "Our DFT code, DD-RSH-CAM's screened stand-in single point with band energies (17 atoms, 49 k-points, bands at 2 k-points): 2.1 min on 16 vCPUs (AMD EPYC).", "Our DFT code, r²SCAN single point (17 atoms, 49 k-points): 8 s on 4 vCPUs (AMD EPYC).", "Our DFT code, HSE06 single point with band energies (17 atoms, 49 k-points, bands at 2 k-points): 71 s on 16 vCPUs (AMD EPYC).", "Our DFT code, r²SCAN single point with band energies (17 atoms, 81 k-points, bands at 4 k-points): 13 s on 4 vCPUs (AMD EPYC).", "Our DFT code, r²SCAN DFPT Γ-point phonons, permittivity and Born charges with their ground state (17 atoms, 81 k-points, further k-points of its own for the field's response): 46 s on 16 vCPUs (AMD EPYC).", "pydefect, finite-size charge corrections, 17 runs: 1 to 5 s each on 4 vCPUs (AMD EPYC), summing to 44 s.", "Its runs, timed or not, include those on the perfect crystal, and the semilocal search for the defect's structures."]}}